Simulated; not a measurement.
{"series": "Loss of a proton from Au(III) with 1 × sulfate, at a net charge of q", "what_changes": "the net charge q, by protons", "about": "These values are gathered from the members' own records, and the series may have further members that aren't given here. A pair of members is compared in the methods that have both. The methods disagree on it if two put it in opposite orders, each by more than any stated margin, and it's otherwise too close to tell if one is within that margin. Signs are counted likewise. A percentage is null where the mean size is within the margin. Agreement between methods doesn't show that they're right.", "quantities": [{"quantity": "pKa, with 12 outer waters", "methods_and_checks": ["Single points in def2-TZVPD and SMD water, with any CCSD(T) in a local approximation (DLPNO) and near its basis limit, on B3LYP-D4's structures and vibrations of the lowest forms that a learned potential proposed, at 25 °C. Any CCSD(T) has ωB97M-V's outer waters. All methods share their arrangements, which scatter by about 6 kJ/mol a solute, so small differences between members may be chance. Against 183 pKa values of complexes and oxoacids that were measured, or follow from measured constants, ωB97M-V's values with 12 outer waters were 1.6 powers of ten off on average (26% of their mean size), with a mean error of −0.3. The other methods' average misses were: PBE0-D3(BJ) 2.2, r²SCAN-D4 2.6, CCSD(T) 2.1 (on 81). Between like-charged cases that differ only in the ion or the ligand, the 1548 changes were off by 55% of their measured mean size, and 90% of the 1221 of a power of ten or more had the right sign. Within one oxidation state, the 563 changes were off by 80% of their measured mean size, and 85% of the 362 of a power of ten or more had the right sign. The check of ωB97M-V, whose marks were 2 powers of ten, 50% and 85%, was missed. "], "members": [{"member": "q = +2", "note": "[Au(HSO₄)(H₂O)₃]²⁺ ⇌ [Au(SO₄)(H₂O)₃]⁺ + H⁺.", "ωB97M-V": -8.1, "PBE0-D3(BJ)": -9.5, "r²SCAN-D4": -9.0}, {"member": "q = +1", "note": "[Au(SO₄)(H₂O)₃]⁺ ⇌ [Au(SO₄)(OH)(H₂O)₂] + H⁺.", "ωB97M-V": -1.7, "PBE0-D3(BJ)": -1.6, "r²SCAN-D4": -2.2}], "agreement": {"margin": 0.5, "all methods": {"on_each_member's_sign": {"agree": 2, "disagree": 0}, "on_each_pair's_order": {"agree": 1, "disagree": 0}}, "PBE0-D3(BJ) against ωB97M-V": {"on_each_member's_sign": {"agree": 2, "disagree": 0}, "on_each_pair's_order": {"agree": 1, "disagree": 0}, "mean_difference": -0.65, "mean_absolute_difference_as_percent_of_the_mean_size": 15.3, "mean_absolute_difference_in_changes_between_members_as_percent_of_their_mean_size": 23.4}, "r²SCAN-D4 against ωB97M-V": {"on_each_member's_sign": {"agree": 2, "disagree": 0}, "on_each_pair's_order": {"agree": 1, "disagree": 0}, "mean_difference": -0.7, "mean_absolute_difference_as_percent_of_the_mean_size": 14.3, "mean_absolute_difference_in_changes_between_members_as_percent_of_their_mean_size": 6.3}}}, {"quantity": "pKa, with no outer waters", "methods_and_checks": ["Single points in def2-TZVPD and SMD water, with any CCSD(T) in a local approximation (DLPNO) and near its basis limit, on B3LYP-D4's structures and vibrations of the lowest forms that a learned potential proposed, at 25 °C. Each species' form was chosen by ωB97M-V, allowing for outer waters, and so needn't be its lowest without them, or in another method. Against 184 pKa values of complexes and oxoacids that were measured, or follow from measured constants, ωB97M-V's values with no outer waters were 3.7 powers of ten off on average (61% of their mean size), with a mean error of −1.6. The other methods' average misses were: PBE0-D3(BJ) 3.7, r²SCAN-D4 3.6, LC-ωPBE-D3(BJ) 3.8, CCSD(T) 4.3 (on 98). Between like-charged cases that differ only in the ion or the ligand, the 1583 changes were off by 91% of their measured mean size, and 87% of the 1256 of a power of ten or more had the right sign. Within one oxidation state, the 564 changes were off by 118% of their measured mean size, and 85% of the 363 of a power of ten or more had the right sign. The check of ωB97M-V, whose marks were 2 powers of ten, 50% and 85%, was missed. "], "members": [{"member": "q = +2", "note": "[Au(HSO₄)(H₂O)₃]²⁺ ⇌ [Au(HSO₄)(OH)(H₂O)₂]⁺ + H⁺.", "ωB97M-V": -18.4, "PBE0-D3(BJ)": -16.2, "r²SCAN-D4": -17.5, "LC-ωPBE-D3(BJ)": -15.7, "CCSD(T)": -17.7}, {"member": "q = +1", "note": "[Au(HSO₄)(OH)(H₂O)₂]⁺ ⇌ [Au(SO₄)(OH)(H₂O)₂] + H⁺.", "ωB97M-V": -11.0, "PBE0-D3(BJ)": -8.9, "r²SCAN-D4": -10.2, "LC-ωPBE-D3(BJ)": -8.5, "CCSD(T)": -9.6}], "agreement": {"margin": 0.5, "all methods": {"on_each_member's_sign": {"agree": 2, "disagree": 0}, "on_each_pair's_order": {"agree": 1, "disagree": 0}}, "PBE0-D3(BJ) against ωB97M-V": {"on_each_member's_sign": {"agree": 2, "disagree": 0}, "on_each_pair's_order": {"agree": 1, "disagree": 0}, "mean_difference": 2.15, "mean_absolute_difference_as_percent_of_the_mean_size": 14.6, "mean_absolute_difference_in_changes_between_members_as_percent_of_their_mean_size": 1.4}, "r²SCAN-D4 against ωB97M-V": {"on_each_member's_sign": {"agree": 2, "disagree": 0}, "on_each_pair's_order": {"agree": 1, "disagree": 0}, "mean_difference": 0.85, "mean_absolute_difference_as_percent_of_the_mean_size": 5.8, "mean_absolute_difference_in_changes_between_members_as_percent_of_their_mean_size": 1.4}, "LC-ωPBE-D3(BJ) against ωB97M-V": {"on_each_member's_sign": {"agree": 2, "disagree": 0}, "on_each_pair's_order": {"agree": 1, "disagree": 0}, "mean_difference": 2.6, "mean_absolute_difference_as_percent_of_the_mean_size": 17.7, "mean_absolute_difference_in_changes_between_members_as_percent_of_their_mean_size": 2.7}, "CCSD(T) against ωB97M-V": {"on_each_member's_sign": {"agree": 2, "disagree": 0}, "on_each_pair's_order": {"agree": 1, "disagree": 0}, "mean_difference": 1.05, "mean_absolute_difference_as_percent_of_the_mean_size": 7.1, "mean_absolute_difference_in_changes_between_members_as_percent_of_their_mean_size": 9.5}}}]}